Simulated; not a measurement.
{"formula": "K3SmEr2O6", "space_group": "C2/m", "property": "relaxed structure and formation energy", "method": {"name": "r²SCAN", "program": "our DFT code", "known_error": "On compounds of trivalent lanthanides with 4f in the core in our tests, it missed measured volumes by 1.5% and five formation enthalpies by 0.1 eV per atom on average. Its competing phases and elements may have used any of our builds. Put on one zero, their energies agreed within 0.13 meV per atom in nine of ten, but about one magnetic run in fifty ended in another state."}, "notes": ["A learned potential took the relaxation's first steps, and DFT finished it. No distortion of lower symmetry was looked for, except any that an order of spins or orbitals brings, so the crystal may be unstable against one.", "The hull is built from a list of measured and predicted phases of these elements, in the same method. Most of those were relaxed by a learned potential and then loosely by DFT, which in a few left the potential's cell as it was.", "A label such as K1 counts that element's sites, in the structure's order.", "Our list of phases has no other structure of this formula, so none was compared.", "Sm and Er are calculated as trivalent, with their 4f electrons held in the core, so those moments and levels are left out. Their PAW files are pslibrary's, regenerated with an added f projector that was set by agreement with VASP.", "Holding 4f in the core leaves false steps in formation energy from one lanthanide to the next. In our tests against measurement, and relative to La₂O₃, the sesquioxides in plain r²SCAN are bound too weakly by 0.4 eV for each Pr, 0.25 for Nd and 0.1 for Sm, and too strongly by up to 0.1 for Tb to Er and 0.2 for Tm. Gd's and Lu's, with 4f in the valence, are 0.15 and 0.2 too weak on that scale. The steps are smaller in alloys. The energy above the hull mostly cancels these steps. A frozen 4f shell overstates the lanthanides' contraction. In our r²SCAN tests against measured cells, insulators' volumes were typically 2% too large with Pr or Nd and 1 to 2% too small with Dy to Tm, against 0.5% too large with Y, La or Lu. Sm's empty 4f level may really lie below the conduction band, and narrow the gap.", "The gap in r²SCAN is usually too narrow, unless a real 4f level lies inside it."], "values": {"formation_energy_eV_per_atom": -3.018, "energy_above_hull_meV_per_atom": 5, "band_gap_eV": 4.43, "gap_is_direct": false, "least_direct_gap_eV": 4.54, "density_g_per_cm3": 6.02, "volume_Å3_per_atom": 16.06, "magnetic_order_without_4f_moments": "none", "dimensions_of_bonding": 3, "is_polar": false, "nearest_neighbours_Å": {"Er–O": 2.28, "Sm–O": 2.36, "K–O": 2.74}, "neighbours": {"K1": "6 O (2 at 2.74 and 4 at 2.81 Å) [KO₆ octahedron, angles 76 to 104°]", "K2": "6 O (2 at 2.74 and 4 at 2.81 Å) [KO₆ octahedron, angles 76 to 105°]", "Sm": "6 O at 2.36 Å [SmO₆ octahedron, angles 82 to 98°]", "Er": "6 O at 2.28 Å [ErO₆ octahedron, angles 81 to 97°]", "O1": "2 Er at 2.28 Å, 1 Sm at 2.36 Å and 3 K (1 at 2.74 and 2 at 2.81 Å)", "O2": "2 Er at 2.28 Å, 1 Sm at 2.36 Å and 3 K (1 at 2.74 and 2 at 2.81 Å)"}, "shortest_distances_of_other_pairs_Å": {"K–K": 3.45, "Er–Er": 3.46, "Sm–Er": 3.46, "K–Er": 3.68, "K–Sm": 3.69}, "lowest_mixture_of_other_formulas": [{"formula": "KErO2", "space_group": "R-3m", "share_of_atoms": 0.667, "formation_energy_eV_per_atom": -3.078, "structure_is_from": "the Materials Project"}, {"formula": "KSmO2", "space_group": "R-3m", "share_of_atoms": 0.333, "formation_energy_eV_per_atom": -2.912, "structure_is_from": "the Materials Project"}], "energy_above_that_mixture_meV_per_atom": 5}, "structure": {"cell": {"a": 5.991, "b": 10.377, "c": 6.512, "beta": 107.86}, "sites": [["K", "2a", 0, 0, 0], ["K", "4g", 0, 0.3322, 0], ["Sm", "2d", 0, 0.5, 0.5], ["Er", "4h", 0, 0.1666, 0.5], ["O", "4i", 0.2189, 0, 0.6866], ["O", "8j", 0.2337, 0.3284, 0.6863]], "relaxed_in": "r²SCAN", "before_relaxation": {"source": "a calculated one from the Alexandria database", "space_group": "C2/m", "cell": {"a": 6.05, "b": 10.479, "c": 6.582, "beta": 107.84}, "sites": [["K", "2a", 0, 0, 0], ["K", "4g", 0, 0.3322, 0], ["Sm", "2d", 0, 0.5, 0.5], ["Er", "4h", 0, 0.1667, 0.5], ["O", "4i", 0.2194, 0, 0.6857], ["O", "8j", 0.2331, 0.3288, 0.6854]]}}, "notes_on_the_results": {"notes": ["Through its 6 O, Sm shares edges with 6 Er. Through its 6 O, Er shares edges with 3 Sm and 3 Er. That count leaves out K.", "The formation energy is relative to bcc K, rhombohedral Sm, hcp Er (taken without spin, though weak 5d moments would lower that metal by about 20 meV per atom in r²SCAN with 4f frozen) and O₂ molecules.", "No moments survive from a start with parallel spins.", "The band gap is indirect, from Γ to the zone-boundary point k = (0, 1, 0). The least direct gap lies at the zone-boundary point k = (0.5, 0.5, −0.5). Here k is in the reciprocal axes of the conventional cell."]}, "run_times": {"relaxation_and_ground_state": ["The learned potential PET-OMat, first guess at the structure, which DFT may not use (12 atoms): 10 s on 4 vCPUs (AMD EPYC).", "Our DFT code, r²SCAN single point, 2 runs (12 atoms): 16 s (48 k-points, spin-polarised) and 44 s (200 k-points) on 4 vCPUs (Intel Xeon).", "Our DFT code, r²SCAN relaxation (12 atoms, 48 k-points, 5 steps): 27 s on 4 vCPUs (Intel Xeon).", "Our DFT code, r²SCAN single point with band energies (12 atoms, 48 k-points, bands at 118 k-points): 5 s on 16 vCPUs (AMD EPYC).", "Our DFT code, r²SCAN single point with band energies, 2 runs (12 atoms, 48 k-points): 21 s (bands at 27 k-points) and 22 s (bands at 63 k-points) on 4 vCPUs (Intel Xeon).", "Together these used 11 vCPU-minutes."]}}